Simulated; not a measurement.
{"formula": "La4Sn5Si2", "space_group": "P2/m", "property": "relaxed structure and formation energy", "method": {"name": "r²SCAN", "program": "dft", "known_error": "On alloys and other crystals with few anions or none in our tests, it missed measured formation enthalpies by 0.05 eV per atom and volumes by 1.5% on average. Its competing phases and elements may have used any of our builds. Put on one zero, their energies agreed within 0.13 meV per atom in nine of ten, but about one magnetic run in fifty ended in another state."}, "notes": ["A learned potential took the relaxation's first steps, and DFT finished it. No distortion of lower symmetry was looked for, except any that an order of spins or orbitals brings, so the crystal may be unstable against one.", "The values with spin–orbit coupling rest on a further run, with no atom moved. All the others leave it out.", "The hull is built from a list of measured and predicted phases of these elements, in the same method. Most of those were relaxed by a learned potential and then loosely by DFT, which in a few left the potential's cell as it was.", "The states at the Fermi level are averaged over about 0.1 eV.", "A label such as La1 counts that element's sites, in the structure's order.", "The formation energy is relative to double hcp La, grey Sn and diamond Si.", "Our list of phases has no other structure of this formula, so none was compared.", "r²SCAN puts grey tin, the reference for Sn, about 0.1 eV per atom too far below white tin, the metal (against the real difference in Mehl et al., arXiv:2010.07168). So a metal's formation energy can be about 0.1 eV too high for each Sn atom, as our fit to measured intermetallics also finds, with a wide scatter. That changes its energy above the hull only where elemental Sn is a competing phase."], "structure": {"cell": {"a": 7.585, "b": 4.57, "c": 8.931, "beta": 93.38}, "sites": [["La", "2m", 0.2638, 0, 0.6023], ["La", "2m", 0.2799, 0, 0.1395], ["Sn", "1b", 0, 0.5, 0], ["Sn", "2n", 0.0611, 0.5, 0.344], ["Sn", "2n", 0.3695, 0.5, 0.868], ["Si", "2n", 0.4185, 0.5, 0.382]], "relaxed_in": "r²SCAN", "before_relaxation": {"source": "a calculated one from the Alexandria database", "space_group": "P2/m", "cell": {"a": 7.574, "b": 4.524, "c": 8.999, "beta": 93.56}, "sites": [["La", "2m", 0.2659, 0, 0.5983], ["La", "2m", 0.2825, 0, 0.1413], ["Sn", "1b", 0, 0.5, 0], ["Sn", "2n", 0.0563, 0.5, 0.3421], ["Sn", "2n", 0.3672, 0.5, 0.8671], ["Si", "2n", 0.4194, 0.5, 0.3811]]}}, "values": {"formation_energy_eV_per_atom": -0.748, "energy_above_hull_meV_per_atom": 27, "cohesive_energy_eV_per_atom": 4.51, "band_gap_eV": 0.0, "states_at_fermi_level_per_eV_per_atom": 0.37, "unenhanced_sommerfeld_coefficient_mJ_per_K2_per_mol_of_atoms": 0.88, "density_g_per_cm3": 6.48, "volume_Å3_per_atom": 28.09, "magnetic_order": "none", "formation_energy_with_spin_orbit_eV_per_atom": -0.751, "band_gap_with_spin_orbit_eV": 0.0, "states_at_fermi_level_with_spin_orbit_per_eV_per_atom": 0.37, "dimensions_of_bonding": 3, "is_polar": false, "nearest_neighbours_Å": {"Si–Si": 2.38, "Sn–Si": 2.71, "Sn–Sn": 2.99, "La–Si": 3.28}, "neighbours": {"La1": "4 Si (2 at 3.28 and 2 at 3.32 Å) and 6 Sn (2 at 3.36, 2 at 3.42 and 2 at 3.53 Å)", "La2": "2 Si at 3.28 Å and 8 Sn at 3.31 to 3.51 Å", "Sn1": "4 Sn (2 at 3.08 and 2 at 3.10 Å) and 4 La at 3.31 Å", "Sn2": "1 Si at 2.71 Å, 2 Sn at 2.99 and 3.08 Å and 6 La (4 at 3.42 and 2 at 3.53 Å)", "Sn3": "1 Si at 2.83 Å, 2 Sn at 2.99 and 3.10 Å and 6 La (2 at 3.36, 2 at 3.43 and 2 at 3.51 Å)", "Si": "1 Si at 2.38 Å, 2 Sn at 2.71 and 2.83 Å and 6 La (4 at 3.28 and 2 at 3.32 Å)"}, "lowest_mixture_of_other_formulas": [{"formula": "La3Sn5", "space_group": "Fdd2", "share_of_atoms": 0.727, "formation_energy_eV_per_atom": -0.801, "structure_is_by_analogy": true}, {"formula": "LaSi2", "space_group": "I4_1/amd", "share_of_atoms": 0.273, "formation_energy_eV_per_atom": -0.705, "structure_is_from": "the Materials Project"}], "energy_above_that_mixture_meV_per_atom": 27}, "notes_on_the_results": {"notes": ["The relaxed crystal is itself among the listed phases, one from Alexandria.", "No lower state came from starting with parallel spins."]}, "run_times": {"relaxation_and_ground_state": ["The learned potential PET-MAD, first guess at the structure, which DFT may not use (11 atoms): 19 s on 4 vCPUs (Intel Xeon).", "r²SCAN single point, 5 runs (11 atoms): from 18 s (36 k-points, spin-polarised) to 63 s (280 k-points) on 4 vCPUs (Intel Xeon), summing to 2.6 min.", "r²SCAN relaxation, 2 runs (11 atoms): 25 s (120 k-points, 6 steps) and 47 s (280 k-points, 4 steps) on 4 vCPUs.", "r²SCAN single point with band energies (11 atoms, 144 k-points, bands at 218 k-points): 78 s on 4 vCPUs (Intel Xeon 6975P-C).", "r²SCAN single point with density of states (11 atoms, 72 k-points, 576-point k-mesh for the density of states): 20 s on 4 vCPUs (Intel Xeon 6975P-C).", "r²SCAN+SOC single point with density of states (11 atoms, 72 k-points, 576-point k-mesh for the density of states): 57 s on 16 vCPUs (AMD EPYC).", "Together these used 38 vCPU-minutes."]}}